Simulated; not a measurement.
{"formula": "LaSc2Zr", "space_group": "Pmmm", "property": "plasma frequency and Fermi velocity", "method": {"name": "r²SCAN", "program": "The DFT code and BoltzTraP2 26.3.1", "known_error": "In our tests on 28 metals, its plasma frequencies missed the measured ones by 13% in the median and were mostly too high, most of all in the magnets Fe and FeSn, at 1.7 and 2.6 times the measured."}, "notes": ["BoltzTraP2 interpolated the bands from 798 irreducible k-points. The sums over the Fermi surface are at 300 K, without spin–orbit coupling. The plasma frequency is Drude's, unscreened. All electrons are taken to have one mean free path λ, which isn't calculated. Correlations that make electrons heavier are left out."], "structure": {"cell": {"a": 3.499, "b": 4.332, "c": 7.122}, "sites": [["La", "1a", 0, 0, 0], ["Sc", "2t", 0.5, 0.5, 0.2813], ["Zr", "1c", 0, 0, 0.5]], "relaxed_in": "r²SCAN", "starting_structure": "a calculated one from the Alexandria database"}, "values": {"plasma_frequency_eV": 3.41, "rms_fermi_velocity_1e5_m_per_s": 3.41, "resistivity_times_mean_free_path_1e-16_ohm_m2": 15.3, "lowest_plasma_frequency_eV": 2.61, "highest_plasma_frequency_eV": 4.07, "resistivity_times_mean_free_path_along_best_axis_1e-16_ohm_m2": 10.9, "resistivity_times_mean_free_path_along_worst_axis_1e-16_ohm_m2": 24.5}, "ground_state": {"method": "r²SCAN", "program": "dft", "energy_above_hull_meV_per_atom": 110, "magnetic_order": "none"}, "notes_on_the_results": {"notes": ["The plasma frequency is 4.07 eV along a, 3.38 along c and 2.61 along b, with a root mean square of 3.41. On their own k-mesh, these sums have 1.03 states per eV and atom at the Fermi level.", "The resistivity times λ is 10.9 × 10⁻¹⁶ Ω m² along a, 15.8 along c and 24.5 along b, with a harmonic mean of 15.3."]}, "run_times": {"this_property": ["r²SCAN single point with band energies, 4 runs (4 atoms, 384 k-points): from 15 s (bands at 320 k-points) to 27 s (bands at 318 k-points) on 4 vCPUs (Intel Xeon), summing to 80 s.", "r²SCAN single point with band energies (4 atoms, 384 k-points, bands at 798 k-points): 5 s on 16 vCPUs (AMD EPYC).", "BoltzTraP2, band interpolation and Boltzmann transport, 3 runs (4 atoms, 6 bands): from 4 s (318 irreducible k-points) to 6 s (798 irreducible k-points) on 4 vCPUs (AMD EPYC), summing to 15 s.", "Together these used 7.7 vCPU-minutes."]}}